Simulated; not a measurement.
{"subject": "Diffusion of one Zn adatom at a B step (with a triangular microfacet) of Ti(0001)", "series": ["Adatoms at a B step (with a triangular microfacet) of Ti(0001), in which the adatom changes", "Zn adatoms at a B step (with a triangular microfacet) of metals' close-packed faces, in which the substrate's metal changes"], "substrate": "The cell has Ti₁₀₈ and one adatom, in 8.70 × 20.62 Å at 90°, and is 25.3 Å high. It was cut from the hcp crystal (a = 2.901 Å in PBEsol, and r²SCAN+rVV10's c/a of 1.580), with close-packed rows along x, and its lowest 54 atoms are held. The slab is the vicinal (1 0 -1 8) face, whose straight steps have no kinks and lie only four or five rows apart. In PBEsol the slab's moments of over 0.3 μB are of both signs. The clean slab was relaxed in each semilocal method, also from one random shake, which found nothing lower by over 0.02 eV. No other reconstruction was tried, whatever the real face does.", "method": {"PBEsol": "Plane-wave PAW in the DFT code, with a cutoff of 420 eV (the middle of a smooth one), 4 × 2 k-points shifted off Γ, Gaussian smearing of 0.15 eV extrapolated to zero, and a dipole correction. Spin is collinear, with a free moment. Each site and saddle is converged to 0.03 eV/Å on DFT's own forces, and each saddle's DFT curvature along its path is negative or nearly zero, unless a doubt says otherwise. Forces had an SCF tolerance of 1e-6 eV an atom, which is looser than the default. Each energy had the default, and the program's search for lower electronic states. In a magnetic slab that search keeps the order of the slab's moments.", "r²SCAN+rVV10": "Converged in the same way at its own lattice constant (+0.9%), with a cutoff of 450 eV. PBEsol's points didn't give its barriers, so it had a search of its own, from those paths.", "RPBE": "Converged in the same way at its own lattice constant (+2.3%), with a cutoff of 420 eV. Its points began at PBEsol's, and it had no search of its own for other sites or paths.", "search": "The learned potential PET-MAD-S v1.6.0, corrected to this case's 38 PBEsol points, proposed the structures. From 21 unlike places it found 6 sites and traced 6 paths between sites, and 1 exchange with one surface atom, of which DFT followed the lowest if it came within about 0.6 eV of the hops. Every energy here is DFT's, but which sites a saddle joins, and the stability of each point in other directions, rest on that corrected potential.", "left_out": "The energies have no zero-point or thermal part, and no spin–orbit coupling. The cell is neutral, and the surface has no defects but those named."}, "known_errors": ["Against 5 measured barriers along steps, r²SCAN+rVV10's median error is 35% (0.27 eV), and against 10 measured Ehrlich–Schwoebel barriers it is 0.15 eV (120% of their mean size), with 0.68 eV the worst. PBEsol's are 39% and 136%, and RPBE's 30% and 98%. Always guessing the median measured value would err by 18% and 0.05 eV (44%), so both miss our marks. It was noticed afterwards that one measured descent probably counts from a trap at the step's brink. Counted so, r²SCAN+rVV10's median error falls to 0.10 eV (85%), which still misses. Real steps have kinks, at which descent can be easier. On flat faces, mostly of metals, r²SCAN+rVV10's barriers have a median error of 26% against 87 measurements, which misses our mark of 20%.", "Against 26 measured adsorption energies of metal atoms, nearly all on metals, r²SCAN+rVV10's median error is 26% (0.53 eV; always guessing the measured median gives 15%), and it binds too strongly in 21. That misses our mark of 10%.", "A harder search from other starts, begun on another potential, was made for 7 random cases of this sort (1 slower one had not ended, and may do worse). It changed none of 27 barriers by over 0.03 eV, and 1 more had a value in only one of the searches. Rearranged structures are only met by chance, and it met one over 0.1 eV below the usual search's lowest in none of those cases.", "In 4 random cases at steps, one more layer with a finer k-mesh and more vacuum changed barriers by a mean of 0.02 eV (4% of their mean size) and at most 0.05 eV, and adsorption energies by a mean of 0.01 eV (1% or less of their mean size) and at most 0.01 eV. It changed one case's Ehrlich–Schwoebel barriers by more, from +0.09 to -0.06 eV by a hop, and from -0.07 to -0.16 by exchange. Wider terraces weren't tried. "], "meanings": "An adsorption energy is from the clean slab and the free atom, and is negative where the atom binds. The terrace's hop runs along the step, between the first and second rows behind the edge's own. A barrier for descending counts from the lowest site at the brink, or from the terrace's if the brink has none. An Ehrlich–Schwoebel barrier is the descent's saddle less that of the terrace's hop. In an exchange the adatom takes the place of an atom of the edge, and pushes it out to the step's foot. Exchange on the terrace and along the foot isn't covered, though on some (100) faces it is the terrace's easier move.", "doubts": ["Some of these results are doubtful; see the notes after them."], "energies_eV": {"barrier for hopping on the terrace": {"PBEsol": 0.128, "RPBE": 0.099}, "barrier for hopping along the step's foot": {"PBEsol": 0.214, "r²SCAN+rVV10": 0.407, "RPBE": 0.298}, "barrier for descending by a hop": {"PBEsol": 0.756, "r²SCAN+rVV10": 0.672, "RPBE": 0.566}, "Ehrlich–Schwoebel barrier, by a hop": {"PBEsol": 0.666, "RPBE": 0.412}, "barrier for descending by exchange": {"PBEsol": 0.3, "r²SCAN+rVV10": 0.269, "RPBE": 0.445}, "Ehrlich–Schwoebel barrier, by exchange": {"PBEsol": 0.21, "RPBE": 0.291}, "energy at the step's foot, from the terrace": {"PBEsol": -0.303, "RPBE": -0.314}, "adsorption energy at the step's foot": {"PBEsol": -2.191, "r²SCAN+rVV10": -2.242, "RPBE": -1.455}}, "not_found": ["r²SCAN+rVV10 has no barrier for hopping on the terrace, as its search found no stable site or no path for that."], "agreement_between_methods": ["The barrier for hopping along the step's foot spans 0.193 eV among these 3 methods, or 63% of their mean size.", "The adsorption energy at the step's foot spans 0.787 eV among these 3 methods, or 40% of their mean size.", "Of descent by a hop and descent by exchange, descent by exchange is lower in PBEsol, r²SCAN+rVV10 and RPBE.", "They agree on the sign of each energy that more than one of them gives."], "rates_per_second": {"about": "At 25, 100, 250 and 400 °C, for crossing one copy of that saddle from the site that its barrier counts from, by transition-state theory with no tunnelling or recrossing. Every method takes PBEsol's prefactors, which treat the adatom alone, on a held slab, as a quantum harmonic oscillator. The prefactors haven't been checked against measurements, and an error of 0.1 eV in a barrier changes a rate 49-fold at 25 °C and 5.6-fold at 400 °C.", "hopping on the terrace": {"prefactor": "2.7e12, 2.7e12, 2.7e12, 2.7e12 (from vibrations of 2.2, 2.3 and 4.4 THz at the site, and 1.9 and 4.3 THz across the saddle)", "note": "The barrier is under 3 kT from 250 °C in PBEsol and RPBE. The motion is then no longer by separate hops, and the rate is only a scale.", "PBEsol": "1.8e10, 5.0e10, 1.6e11, 2.9e11", "RPBE": "5.7e10, 1.2e11, 3.0e11, 4.9e11", "fastest_over_slowest": "3.1, 2.5, 1.9, 1.6"}, "hopping along the step's foot": {"prefactor": "2.0e12, 2.0e12, 2.0e12, 2.0e12 (from vibrations of 2.6, 3.3 and 4.1 THz at the site, and 3.6 and 4.8 THz across the saddle)", "PBEsol": "4.8e8, 2.6e9, 1.7e10, 5.0e10", "r²SCAN+rVV10": "2.6e5, 6.4e6, 2.4e8, 1.8e9", "RPBE": "1.8e7, 1.9e8, 2.7e9, 1.2e10", "fastest_over_slowest": "1.8e3, 4.0e2, 72, 28"}, "descending by a hop": {"prefactor": "3.1e12, 3.1e12, 3.0e12, 3.0e12 (from vibrations of 2.2, 2.2 and 4.5 THz at the site, and 2.0 and 3.6 THz across the saddle)", "PBEsol": "5.1e-1, 1.9e2, 1.6e5, 6.6e6", "r²SCAN+rVV10": "1.3e1, 2.6e3, 1.0e6, 2.8e7", "RPBE": "8.3e2, 6.9e4, 1.1e7, 1.8e8", "fastest_over_slowest": "1.6e3, 3.7e2, 68, 26"}, "descending by exchange": {"prefactor": "2.7e12, 2.7e12, 2.7e12, 2.7e12 (assumed to be that for hopping on the terrace, so these rates may be tenfold off or more)", "PBEsol": "2.3e7, 2.4e8, 3.4e9, 1.5e10", "r²SCAN+rVV10": "7.6e7, 6.2e8, 6.9e9, 2.6e10", "RPBE": "8.1e4, 2.6e6, 1.4e8, 1.2e9", "fastest_over_slowest": "9.4e2, 2.4e2, 50, 21"}}, "sites_and_saddles_in_PBEsol": {"terrace site": {"nearest_neighbours_A": "1 Ti at 2.64, 2 Ti at 2.65", "distance_beyond_the_edge's_row_A": -4.12, "height_over_the_edge's_row_A": 2.11, "most_displaced_atom_of_the_slab": "Ti, by 0.10 Å", "adatom's_Hirshfeld_moment_muB_along_the_top_layer's": 0.0, "change_in_the_work_function_eV": -0.05, "atoms_around_the_adatom_A": "Zn 0.00 0.00 0.00; Ti 0.00 2.07 -1.63; Ti 1.46 -0.54 -2.14; Ti -1.46 -0.54 -2.14; Ti 2.89 1.99 -1.49; Ti -2.90 1.99 -1.49; Ti 0.00 -3.06 -2.55; Ti 0.00 0.70 -4.08"}, "saddle on the terrace": {"energy_over_the_terrace_site_eV": 0.128, "nearest_neighbours_A": "1 Ti at 2.64, 1 Ti at 2.67, 1 Ti at 2.68", "distance_beyond_the_edge's_row_A": -3.44, "height_over_the_edge's_row_A": 2.13, "most_displaced_atom_of_the_slab": "Ti, by 0.09 Å", "adatom's_Hirshfeld_moment_muB_along_the_top_layer's": 0.0, "change_in_the_work_function_eV": -0.04, "adatom's_rough_share_of_the_motion_along_the_path": 0.72, "atoms_around_the_adatom_A": "Zn 0.00 0.00 0.00; Ti 0.01 -1.21 -2.35; Ti -1.45 1.39 -1.76; Ti 1.47 1.39 -1.76; Ti -2.83 -1.19 -2.20; Ti 2.86 -1.20 -2.20; Ti 0.01 3.76 -1.27"}, "site at the brink": {"energy_over_the_terrace_site_eV": 0.039, "nearest_neighbours_A": "2 Ti at 2.63, 1 Ti at 2.66", "distance_beyond_the_edge's_row_A": -1.61, "height_over_the_edge's_row_A": 2.09, "most_displaced_atom_of_the_slab": "Ti, by 0.09 Å", "adatom's_Hirshfeld_moment_muB_along_the_top_layer's": 0.01, "change_in_the_work_function_eV": -0.03, "atoms_around_the_adatom_A": "Zn 0.00 0.00 0.00; Ti -1.47 -0.40 -2.15; Ti 1.47 -0.40 -2.15; Ti 0.00 2.05 -1.69; Ti -2.89 2.03 -1.62; Ti 2.89 2.02 -1.62; Ti 0.00 -2.96 -2.56"}, "saddle of the descent by a hop": {"energy_over_the_terrace_site_eV": 0.795, "nearest_neighbours_A": "1 Ti at 2.67, 1 Ti at 2.68", "distance_beyond_the_edge's_row_A": 1.17, "height_over_the_edge's_row_A": 1.89, "most_displaced_atom_of_the_slab": "Ti, by 0.06 Å", "adatom's_Hirshfeld_moment_muB_along_the_top_layer's": 0.0, "change_in_the_work_function_eV": -0.03, "adatom's_rough_share_of_the_motion_along_the_path": 0.97, "atoms_around_the_adatom_A": "Zn 0.00 0.00 0.00; Ti -1.44 -0.69 -2.14; Ti 1.45 -0.69 -2.14; Ti 0.01 -3.14 -2.47; Ti 0.01 0.35 -4.10; Ti -1.44 2.66 -3.34; Ti 1.45 2.66 -3.34"}, "saddle of the descent by exchange": {"energy_over_the_terrace_site_eV": 0.339, "nearest_neighbours_A": "1 Ti at 2.56, 2 Ti at 2.65, 1 Ti at 3.03, 1 Ti at 3.04", "distance_beyond_the_edge's_row_A": -0.96, "height_over_the_edge's_row_A": 1.45, "most_displaced_atom_of_the_slab": "Ti, by 1.06 Å, with its neighbours 1 Zn at 2.56, 2 Ti at 2.60, 1 Ti at 2.83, 1 Ti at 2.84, 1 Ti at 2.96 Å", "adatom's_Hirshfeld_moment_muB_along_the_top_layer's": 0.0, "change_in_the_work_function_eV": 0.09, "adatom's_rough_share_of_the_motion_along_the_path": 0.28, "atoms_around_the_adatom_A": "Zn 0.00 0.00 0.00; Ti -0.01 2.31 -1.10; Ti 1.53 -1.41 -1.63; Ti -1.54 -1.41 -1.63; Ti 2.56 1.11 -1.19; Ti -2.57 1.11 -1.19; Ti 0.00 0.06 -3.27"}, "site at the step's foot": {"energy_over_the_terrace_site_eV": -0.303, "nearest_neighbours_A": "1 Ti at 2.67, 2 Ti at 2.68, 2 Ti at 2.83", "distance_beyond_the_edge's_row_A": 2.36, "height_over_the_edge's_row_A": -0.03, "most_displaced_atom_of_the_slab": "Ti, by 0.15 Å", "adatom's_Hirshfeld_moment_muB_along_the_top_layer's": 0.0, "change_in_the_work_function_eV": 0.07, "atoms_around_the_adatom_A": "Zn 0.00 0.00 0.00; Ti 0.00 -1.23 -2.37; Ti -1.47 1.24 -1.87; Ti 1.48 1.24 -1.86; Ti -1.42 -2.41 -0.42; Ti 1.43 -2.41 -0.42; Ti 0.00 3.71 -1.20; Ti -2.88 -1.24 -2.39; Ti 2.89 -1.24 -2.40"}, "saddle along the step's foot": {"energy_over_the_terrace_site_eV": -0.089, "nearest_neighbours_A": "1 Ti at 2.48, 1 Ti at 2.62, 2 Ti at 2.81", "distance_beyond_the_edge's_row_A": 2.28, "height_over_the_edge's_row_A": -0.15, "most_displaced_atom_of_the_slab": "Ti, by 0.47 Å", "adatom's_Hirshfeld_moment_muB_along_the_top_layer's": 0.0, "change_in_the_work_function_eV": 0.04, "adatom's_rough_share_of_the_motion_along_the_path": 0.93, "atoms_around_the_adatom_A": "Zn 0.00 0.00 0.00; Ti 0.00 1.48 -1.99; Ti 0.00 -2.61 -0.23; Ti 1.41 -1.16 -2.14; Ti -1.42 -1.17 -2.13; Ti 2.84 1.16 -1.55; Ti -2.85 1.17 -1.55; Ti 2.91 -2.34 -0.30; Ti -2.92 -2.34 -0.30"}}, "clean_surface": {"work_function_eV": {"PBEsol": 4.04, "r²SCAN+rVV10": 3.88, "RPBE": 3.73}, "largest_Hirshfeld_moment_of_an_atom_muB": {"PBEsol": 0.6, "r²SCAN+rVV10": 1.8, "RPBE": 1.23}}, "free_atom": {"moment_muB": {"PBEsol": 0.0, "r²SCAN+rVV10": 0.0, "RPBE": 0.0}}, "notes_on_the_results": {"doubts": ["For the saddle of the descent by a hop, the program warned in PBEsol that it couldn't confirm the electronic state as the lowest.", "For the site at the brink and saddle of the descent by a hop, the program warned in r²SCAN+rVV10 that it couldn't confirm the electronic state as the lowest."]}, "run_times": ["r²SCAN+rVV10 relaxation of a bulk metal in the DFT code (2 atoms): 12 s on 8 vCPUs (AMD EPYC).", "r²SCAN+rVV10 relaxation of a clean slab (108 atoms): 9,922 s on 16 vCPUs (AMD EPYC).", "PBEsol relaxation of a bulk metal in the DFT code (2 atoms): 9 s on 8 vCPUs (AMD EPYC).", "PBEsol relaxation of a clean slab, 2 runs (108 atoms): 1,695 to 2,604 s each on 16 vCPUs (AMD EPYC, Intel Xeon).", "search for sites and paths on the learned potential PET-MAD-S v1.6.0 (109 atoms): 409 s on 8 vCPUs (Intel Xeon).", "PBEsol single points that steer the search in the DFT code, 9 runs (109 atoms): 32 to 53 s each on one H100.", "search for sites and paths on the learned potential PET-MAD-S v1.6.0, corrected to the DFT points so far, 7 runs (109 atoms): 266 to 924 s each on 8 vCPUs (AMD EPYC, Intel Xeon).", "PBEsol points that settle a minimum, and its search for lower states, in the DFT code, 3 runs (109 atoms): 77 to 100 s each on one H100.", "PBEsol points that settle a saddle, and its search for lower states, in the DFT code, 4 runs (109 atoms): 82 to 136 s each on one H100.", "PBEsol single point of a clean slab, with the search for lower states, in the DFT code (108 atoms): 4,026 s on 16 vCPUs (Intel Xeon 6975P-C).", "PBEsol states of a free atom in the DFT code (1 atoms): 11 s on 8 vCPUs (AMD EPYC).", "PBEsol single points for the adatom's vibrations in the DFT code, 6 runs (109 atoms): 54 to 75 s each on one H100.", "r²SCAN+rVV10 single point of a clean slab, with the search for lower states, in the DFT code (108 atoms): 2,130 s on 16 vCPUs (AMD EPYC).", "r²SCAN+rVV10 states of a free atom in the DFT code (1 atoms): 23 s on 8 vCPUs (AMD EPYC).", "r²SCAN+rVV10 points that settle a minimum, and its search for lower states, in the DFT code, 4 runs (109 atoms): 94 to 159 s each on one H100.", "r²SCAN+rVV10 points that settle a saddle, and its search for lower states, in the DFT code, 5 runs (109 atoms): 120 to 202 s each on one H100.", "r²SCAN+rVV10 single points that steer the search in the DFT code, 6 runs (109 atoms): 32 to 53 s each on one H100.", "RPBE relaxation of a bulk metal in the DFT code (2 atoms): 9 s on 8 vCPUs (AMD EPYC).", "RPBE relaxation of a clean slab, 2 runs (108 atoms): 930 to 3,519 s each on 16 vCPUs (Intel Xeon).", "RPBE single point of a clean slab, with the search for lower states, in the DFT code (108 atoms): 2,625 s on 16 vCPUs (AMD EPYC 9755).", "RPBE states of a free atom in the DFT code (1 atoms): 7 s on 8 vCPUs (AMD EPYC).", "RPBE points that settle a minimum, and its search for lower states, in the DFT code, 3 runs (109 atoms): 54 to 70 s each on one H100.", "RPBE points that settle a saddle, and its search for lower states, in the DFT code, 4 runs (109 atoms): 71 to 105 s each on one H100."]}